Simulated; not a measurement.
{"property": "migration barrier of a dopant or an impurity", "host": "C", "host_structure": "diamond-cubic", "guest": "W", "defect": "interstitial W", "charge": 0, "unpaired_electrons": 0, "choice_of_charge": "A rough first look in r²SCAN tried the charges +4, +3, +2, +1 and 0, and set aside +4 and +3, for which it had no lowest form that held its carriers. This one was taken as the lowest of the rest over part of the gap. It needn't be the stable one at a given Fermi level.", "definition": "The highest point of the lowest path that was found on which the guest can travel without end in at least one direction, counted from the defect's lowest form (a form is a relaxed local minimum), at a fixed charge and spin. As for diffusion in equilibrium, the path needn't pass through that form, though a guest that starts there has to get out of it first. The guest may take a host atom's site while that atom stays beside it (within 3.3 Å for the lowest form, unless the path has a lower one, and about 4.7 Å on the way, or 0.3 Å more in the larger cell). It leaves out the energy to form the defect, and any trapping at others.", "method": "Plane-wave PAW DFT in our DFT code, on the host's r²SCAN lattice, with the supercell fixed and all atoms free. Forms were relaxed from many starts and joined by climbing-image elastic bands, in r²SCAN at 420 eV, in 128 sites with one mean-value k-point. The search then went on from its low forms and hops in 432 sites with the Γ point. In all it took 261 relaxations and 287 bands in r²SCAN. r²SCAN's barrier is from single points on the deciding structures, at 520 eV with one mean-value k-point. HSE06's adds to each of those the change from r²SCAN to HSE06 in the 128-site cell, where both relaxed the forms and the bands. HSE06 had no search of its own. The barrier has no spin polarisation. Single points at 420 eV, with the searches' k-points, then tested the lowest form and the highest saddle against r²SCAN's triplet and, if that lay under 2.5 eV above, against a start with opposite spins. Warnings about magnetism can come from those. There is no zero-point, thermal, spin–orbit or added dispersion term.", "known_errors": "Against measured barriers of interstitials, r²SCAN missed 13 in covalent semiconductors, mostly silicon, by 0.11 eV on average (at worst 0.75 too low); 5 of H, Li and He in TiO₂, SnO₂ and In₂O₃ by 0.42 eV on average (at worst 1.15 too low); and 10 loosely measured ones, most in nitrides, by 0.43 eV on average (at worst 1.15 too low). HSE06 did about as well. None was of a halogen or in HfO₂, ZrO₂ or Al₂O₃, and a measured barrier can include trapping or be along a harder direction. The search can miss a lower form or path. A second one, with other random starts and twice the effort, moved 3 of 97 barriers by over 0.1 eV. VASP, on the same structures, came within 0.02 eV of 18 r²SCAN barriers of closed-shell defects in hosts with a gap, on average, and 0.11 at worst.", "migration_barrier_eV": {"r2SCAN": 4.09, "HSE06": 4.21}, "r2SCAN_barrier_is_for_travel": "in all three dimensions", "directions": {"about": "These are r²SCAN's as relaxed, and those by extent count from form A. Directions and planes are in the conventional cell, and stand for their equivalents, which together may span more dimensions than one path does. All but the lowest had a lighter search, and so are upper bounds.", "r2SCAN_barriers_by_extent_of_travel_eV": {"in all three dimensions": 4.18}, "if_it_never_rests_on_a_host_site": {"r2SCAN_barrier_eV": 4.96, "from_a_form_whose_r2SCAN_energy_is_eV": 0.12, "which_is": "W 0.8 Å from a site of C, with a displaced C atom 2.2 Å from it. Nearest to the guest are 5 C at 1.99 to 2.00 Å and at least 7 C at 2.23 to 2.45 Å."}}, "path": {"about": "Structures and energies here are r²SCAN's as relaxed, before the final single points, and energies count from form A. A letter stands for all of a form's copies by symmetry, and a hop may be taken either way. Up to five of the lowest forms are listed, with those on the path. Other atoms than those named may lie well off their sites.", "forms": {"A": {"r2SCAN_energy_eV": 0.0, "is": "W on a site of C, with a displaced C atom 1.8 Å from it. Nearest to the guest are 5 C at 1.75 to 1.98 Å."}, "B": {"r2SCAN_energy_eV": 0.12, "is": "W 0.8 Å from a site of C, with a displaced C atom 2.2 Å from it. Nearest to the guest are 5 C at 1.99 to 2.00 Å and at least 7 C at 2.23 to 2.45 Å."}, "C": {"r2SCAN_energy_eV": 0.71, "is": "W 0.8 Å from a site of C, with a displaced C atom 1.9 Å from it. Nearest to the guest are 8 C at 1.88 to 2.34 Å."}, "D": {"r2SCAN_energy_eV": 0.84, "is": "W between the sites. Nearest to the guest are 9 C at 1.87 to 2.15 Å."}, "E": {"r2SCAN_energy_eV": 1.13, "is": "W 0.6 Å from a site of C, with a displaced C atom 1.9 Å from it. Nearest to the guest are 8 C at 1.82 to 2.25 Å."}, "F": {"r2SCAN_energy_eV": 1.78, "is": "W between the sites. Nearest to the guest are 10 C at 1.84 to 2.10 Å."}, "G": {"r2SCAN_energy_eV": 1.82, "is": "W on a site of C, with a displaced C atom 1.9 Å from it. Nearest to the guest are 5 C at 1.83 to 1.98 Å."}}, "hops": [{"hop": 1, "between": ["A", "G"], "largest_moves": "C by 0.9 Å", "r2SCAN_energies_along_it_eV": [0.0, 1.35, 2.73, 2.43, 1.82]}, {"hop": 2, "between": ["G", "G"], "largest_moves": "C by 0.7 Å, C by 0.7 Å and W by 0.4 Å", "r2SCAN_energies_along_it_eV": [1.82, 3.67, 3.67, 2.78, 1.82]}, {"hop": 3, "between": ["E", "A"], "largest_moves": "C by 0.8 Å", "r2SCAN_energies_along_it_eV": [1.13, 2.24, 1.52, 0.41, 0.0]}, {"hop": 4, "between": ["D", "E"], "largest_moves": "C by 0.8 Å, C by 0.8 Å and W by 0.7 Å", "r2SCAN_energies_along_it_eV": [0.84, 2.28, 3.45, 3.42, 2.43, 1.13]}, {"hop": 5, "between": ["F", "D"], "largest_moves": "C by 0.7 Å, C by 0.7 Å and C by 0.7 Å", "r2SCAN_energies_along_it_eV": [1.78, 2.49, 4.18, 2.09, 0.84], "is_the_highest": true}, {"hop": 6, "between": ["F", "F"], "largest_moves": "C by 0.6 Å and C by 0.5 Å", "r2SCAN_energies_along_it_eV": [1.78, 2.0, 2.17, 1.91, 1.78]}], "a_sequence_of_hops_that_repeats": [1, 2, 1, 3, 4, 5, 6, 5, 4, 3], "at_the_highest_saddle": "Nearest to the guest are 9 C at 1.84 to 2.13 Å."}, "other_spins_with_energies_over_this_lowest_form": [{"unpaired_electrons": 2, "lowest_form_eV": {"r2SCAN_in_the_smaller_cell": 0.67}, "top_of_its_path_eV": {"r2SCAN_in_the_smaller_cell": 4.55}}], "r2SCAN_as_relaxed_by_sites_in_the_supercell_eV": {"128": 4.11, "432": 4.18, "128, for the larger cell's form and saddle": 4.09}, "structures": {"about": "The cells are the host's r²SCAN ones. The atoms are those within 4.5 Å of the guest, in Å from it, as r²SCAN relaxed them. The saddle needn't lie beside the lowest form.", "space_group": "Fd-3m (227)", "conventional_cell_ang": [[3.56, 0.0, 0.0], [0.0, 3.56, 0.0], [0.0, 0.0, 3.56]], "supercell_ang": [[0.0, 10.68, 10.68], [10.68, 0.0, 10.68], [10.68, 10.68, 0.0]], "lowest_form": ["W 0.00 0.00 0.00", "C -1.21 1.21 0.35", "C -1.25 -0.96 -0.96", "C 0.96 1.25 -0.96", "C 0.94 -0.94 1.31", "C -0.87 0.87 1.56", "C 1.70 -1.70 0.20", "C -0.17 -1.71 -1.70", "C 1.71 0.17 -1.70", "C -1.96 -1.70 0.13", "C 1.70 1.96 0.13", "C -1.99 0.11 -1.73", "C -0.11 1.99 -1.73", "C -0.10 -1.72 2.03", "C 1.72 0.10 2.03", "C 0.75 -2.56 -0.73", "C 2.56 -0.75 -0.73", "C 0.76 -0.75 -2.55", "C -1.91 0.05 2.13", "C -0.05 1.91 2.13", "C -1.02 1.02 -2.56", "C -1.01 -2.56 1.05", "C 2.56 1.01 1.05", "C -2.09 2.09 -0.11", "C -2.77 -0.75 1.06", "C 0.75 2.77 1.06", "C -2.90 1.05 -0.86", "C -1.05 2.90 -0.86", "C -1.01 -0.84 2.94", "C 0.84 1.01 2.94", "C -0.13 0.13 -3.44", "C -0.13 -3.44 0.16", "C 3.45 0.13 0.16", "C -3.68 0.15 0.14", "C -0.15 3.68 0.14", "C -0.10 0.10 3.78", "C -1.02 -2.59 -2.58", "C 2.59 1.03 -2.58", "C 2.58 -2.58 1.05", "C -2.84 -2.59 -0.74", "C 2.59 2.84 -0.74", "C -2.85 -0.77 -2.59", "C 0.77 2.85 -2.59", "C 0.77 -2.60 2.88", "C 2.60 -0.77 2.88", "C -2.83 2.83 0.99", "C -2.81 1.00 2.88", "C -1.00 2.81 2.88", "C 1.65 -3.43 -1.63", "C 3.43 -1.65 -1.63", "C 1.65 -1.65 -3.42", "C -1.92 -3.46 -1.64", "C 3.46 1.92 -1.64", "C -1.92 -1.67 -3.45", "C 1.67 1.92 -3.45", "C 1.67 -3.46 1.95", "C 3.46 -1.67 1.95", "C -1.92 1.92 -3.44", "C -3.70 -1.66 -1.65", "C 1.66 3.70 -1.65", "C -1.90 -3.44 1.94", "C 3.44 1.90 1.94", "C 2.54 -2.54 -2.52", "C 1.68 -1.67 3.75", "C -3.68 -1.65 1.93", "C 1.65 3.68 1.93"], "highest_saddle": ["W 0.00 0.00 0.00", "C 1.01 0.94 -1.22", "C -1.17 -0.67 -1.26", "C -1.23 1.25 0.67", "C 0.12 -0.30 1.94", "C 1.99 0.02 -0.14", "C 0.11 -1.98 0.24", "C -2.07 0.17 -0.19", "C -0.30 2.08 -0.07", "C -0.12 0.10 -2.12", "C 0.79 -1.57 1.51", "C 0.85 0.87 2.58", "C 0.85 -2.63 -0.93", "C 2.68 0.97 0.75", "C 1.69 1.81 1.63", "C 0.76 2.77 0.77", "C -1.03 -0.88 2.65", "C -1.03 -2.70 0.83", "C -2.80 -0.80 0.76", "C 2.70 -0.85 -1.05", "C -1.90 -1.73 1.67", "C 1.71 -1.71 -1.89", "C 2.12 -1.60 1.53", "C 0.81 -0.84 -2.85", "C -1.02 2.83 -1.07", "C -0.99 1.02 -2.88", "C -1.96 1.91 1.70", "C -1.91 -1.71 -1.95", "C -2.86 1.03 -1.07", "C 1.75 1.89 -1.97", "C -1.89 1.89 -1.95", "C 0.61 -2.67 2.61", "C 2.73 -0.78 2.55", "C 2.74 -2.61 0.72", "C -0.09 1.81 3.42", "C -0.99 2.74 2.55", "C 1.75 0.05 3.46", "C -2.79 0.97 2.56", "C -2.77 -2.59 -1.02", "C 1.75 -3.51 -0.11", "C 2.61 2.76 -1.03", "C -0.97 -2.59 -2.79", "C -1.89 0.07 3.45", "C -0.08 -3.47 -1.87", "C 3.58 0.12 1.66", "C -0.18 -1.78 3.55", "C -1.89 -3.50 -0.12", "C 3.52 1.87 -0.14", "C 2.63 0.96 -2.84", "C -0.18 -3.60 1.73", "C 3.60 -1.74 -0.19", "C 1.68 3.63 -0.14", "C -0.09 3.65 1.67", "C -3.67 0.08 1.66", "C 3.54 0.07 -1.95", "C 0.81 2.77 -2.83", "C -2.82 2.80 0.76", "C -3.67 -1.70 -0.13", "C -2.79 -0.80 -2.84", "C -0.08 -1.72 -3.71", "C 1.71 0.07 -3.72", "C -0.09 3.66 -1.94", "C -1.91 3.69 -0.15", "C -3.70 1.90 -0.15", "C -1.88 0.09 -3.73", "C -3.70 0.09 -1.95", "C -0.09 1.89 -3.73", "C 0.81 -0.85 4.34"]}, "warnings_in_any_run_including_those_set_aside": {"cutoff_below_recommended": "The cutoff of 420 eV is below the recommended 500 eV.", "changed_orbitals": "An atom's p, d or f electrons moved to other orbitals or atoms between two SCF runs.", "lost_moment": "An atom or the cell lost its initial magnetic moment.", "changed_spin": "The magnetic moment of an atom or the cell changed by 0.1 Bohr magnetons between two SCF runs.", "neb_end_point": "The last end point is at least 0.252 eV higher than another geometry on the same side of the energy maximum, so the barrier from this end point is underestimated.", "neb_electronic_states": "The barrier may be based on energies from two different electronic states."}, "run_times": ["a first look at one charge, with several r²SCAN relaxations side by side, in our DFT code (129 atoms): 242 s on 16 vCPUs (AMD EPYC).", "a stretch of the search, which is many r²SCAN relaxations and elastic bands, in our DFT code, 8 runs (129 to 433 atoms): 1,346 to 7,799 s each on 16 vCPUs (AMD EPYC).", "r²SCAN single point, in our DFT code, 6 runs (129 atoms): 10 to 17 s each on 16 vCPUs (AMD EPYC).", "r²SCAN single point, at the higher cutoff and on the finer mesh, in our DFT code, 4 runs (433 atoms): 59 to 72 s each on 16 vCPUs (AMD EPYC).", "relaxations in r²SCAN and then in HSE06, in our DFT code, 2 runs (129 atoms): 70 to 73 s each on 16 vCPUs (AMD EPYC).", "elastic bands in r²SCAN and then in HSE06, with their ends' relaxations, in our DFT code, 2 runs (129 atoms): 301 to 666 s each on 16 vCPUs (AMD EPYC, Intel Xeon).", "HSE06 single point, in our DFT code (129 atoms): 42 s on 16 vCPUs (AMD EPYC).", "r²SCAN single points that test a closed shell against spin-polarised states, in our DFT code (433 atoms): 204 s on 16 vCPUs (AMD EPYC).", "r²SCAN and HSE06 single points that test a closed shell against spin-polarised states, in our DFT code, 2 runs (129 atoms): 153 to 203 s each on 16 vCPUs (AMD EPYC)."]}